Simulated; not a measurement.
{"formula": "Li2O", "space_group": "Pnma", "property": "surface energy and band edges", "of": {"face": "(0 0 1)", "termination": "Li, with O at 0.35 Å beneath it as cut"}, "method": {"name": "r²SCAN on a slab, with HSE06 for the band edges that are marked so", "program": "dft", "known_error": "In our tests on ten faces, ionisation energies were on average 0.4 eV off in HSE06 and 0.8 in r²SCAN, and up to 1.1 and 1.7 too low (MgO), and seven faces' affinities 0.3 and 0.4 eV off on average, and up to 0.9 and 1.2; the surface energy is untested."}, "notes": ["The band edges are the crystal's own, and leave out the face's states in the gap.", "The cut breaks 38.4 Li–O (1.95 to 2.40 Å) bonds per nm², for the two new faces together.", "The slab is bare and stoichiometric. A learned potential (PET-OMat) chose its cut and starting positions, from which r²SCAN relaxed it, with its middle held. A reconstruction may have been missed.", "The remaining notes are on the crystal's structure and ground state.", "The gap in r²SCAN is typically 20 to 30% too narrow, by our tests."], "caution": "Some of these results are doubtful; see the notes after them.", "values": {"surface_energy_J_per_m2": 0.73, "ionisation_energy_eV": 3.91, "electron_affinity_eV": -2.67, "ionisation_energy_hse06_eV": 4.55, "electron_affinity_hse06_eV": -2.94, "gap_at_face_eV": 3.04, "empty_surface_states_below_conduction_bottom_eV": 3.54, "tensile_surface_stress_averaged_over_directions_N_per_m": -0.6, "outer_atoms_move_out_from_slab_middle_A": {"Li": 0.03}}, "structure": {"cell": {"a": 5.054, "b": 3.089, "c": 5.813}, "sites": [["Li", "4c", 0.011, 0.25, 0.159], ["Li", "4c", 0.141, 0.25, 0.5799], ["O", "4c", 0.2541, 0.25, 0.9005]], "relaxed_in": "r²SCAN", "starting_structure": "a calculated one from the Materials Cloud three-dimensional crystals database, as copied in the data set Massive Atomic Diversity", "slab": {"atoms": 36, "thickness_A": 17.4, "surface_cell": {"a": 3.09, "b": 5.05, "gamma": 90.0}}}, "ground_state": {"method": "r²SCAN", "program": "dft", "energy_above_hull_meV_per_atom": 89, "magnetic_order": "none"}, "notes_on_the_results": {"notes": ["The lowest of the face's empty states lies only 0.87 eV under the vacuum level, and so may reach well outside the face.", "The gap is wider than any in our tests, so the band edges may be off by more than in those.", "The surface stress isn't converged with thickness: a thinner slab gives -0.9 N/m.", "The remaining notes are on the crystal's structure and ground state.", "The crystal lies 89 meV per atom above another structure of this formula, a measured one (COD 4121514) in space group Fm-3m."]}, "run_times": {"this_property": ["The learned potential PET-OMat, first guess at the structure, which DFT may not use (12 atoms): 10 s on 4 vCPUs (AMD EPYC).", "The learned potential PET-OMat, screening and relaxations of candidate slabs, 3 runs (at most 128 atoms): from 82 s (1 face) to 8.2 min (12 faces) on 16 vCPUs (AMD EPYC), summing to 12 min.", "r²SCAN relaxation in a fixed cell, 6 runs (cell with vacuum): from 5 s (36 atoms, 18 k-points, 4 steps) to 15 s (60 atoms, 18 k-points, 6 steps) on 16 vCPUs, summing to 58 s.", "r²SCAN single point, 9 runs: from 4 s (12 atoms, 140 k-points) to 16 s (36 atoms, 28 k-points, cell with vacuum) on 4 vCPUs (AMD EPYC), summing to 84 s.", "r²SCAN single point, 3 runs (cell with vacuum): from 7 s (36 atoms, 28 k-points) to 10 s (60 atoms, 21 k-points) on 16 vCPUs (AMD EPYC), summing to 25 s.", "r²SCAN single point with band energies, 3 runs (cell with vacuum): from 15 s (36 atoms, 28 k-points, bands at 37 k-points) to 18 s (48 atoms, 28 k-points, bands at 37 k-points) on 16 vCPUs, summing to 50 s.", "r²SCAN single point with band energies (12 atoms, 72 k-points, bands at 1 k-point): 3 s on 4 vCPUs (AMD EPYC).", "HSE06 single point (12 atoms, 72 k-points): 6 s on 16 vCPUs (AMD EPYC).", "HSE06 single point, 3 runs (cell with vacuum): from 33 s (24 atoms, 12 k-points) to 64 s (36 atoms, 8 k-points) on 16 vCPUs, summing to 2.6 min.", "Together these used 4.5 vCPU-hours.", "These runs were for 3 cuts of its faces together."]}}